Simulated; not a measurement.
{"formula": "Sc4RhPd2", "space_group": "Cmmm", "property": "plasma frequency and Fermi velocity", "method": {"name": "r²SCAN", "program": "The DFT code and BoltzTraP2 26.3.1", "known_error": "In our tests on 28 metals, its plasma frequencies missed the measured ones by 13% in the median and were mostly too high, most of all in the magnets Fe and FeSn, at 1.7 and 2.6 times the measured."}, "notes": ["BoltzTraP2 interpolated the bands from 275 irreducible k-points. The sums over the Fermi surface are at 300 K, without spin–orbit coupling. The plasma frequency is Drude's, unscreened. All electrons are taken to have one mean free path λ, which isn't calculated. Correlations that make electrons heavier are left out."], "structure": {"cell": {"a": 6.517, "b": 9.197, "c": 4.536}, "sites": [["Sc", "4e", 0.25, 0.25, 0], ["Sc", "4h", 0.253, 0, 0.5], ["Rh", "2a", 0, 0, 0], ["Pd", "4j", 0, 0.2435, 0.5]], "relaxed_in": "r²SCAN", "starting_structure": "a calculated one from the Alexandria database"}, "values": {"plasma_frequency_eV": 4.0, "rms_fermi_velocity_1e5_m_per_s": 4.44, "resistivity_times_mean_free_path_1e-16_ohm_m2": 14.5, "lowest_plasma_frequency_eV": 2.86, "highest_plasma_frequency_eV": 4.76, "resistivity_times_mean_free_path_along_best_axis_1e-16_ohm_m2": 11.2, "resistivity_times_mean_free_path_along_worst_axis_1e-16_ohm_m2": 26.4}, "ground_state": {"method": "r²SCAN", "program": "dft", "energy_above_hull_meV_per_atom": 62, "magnetic_order": "none"}, "notes_on_the_results": {"notes": ["The plasma frequency is 4.76 eV along a, 4.13 along b and 2.86 along c, with a root mean square of 4.00. On their own k-mesh, these sums have 0.60 states per eV and atom at the Fermi level.", "The resistivity times λ is 11.2 × 10⁻¹⁶ Ω m² along a, 12.6 along b and 26.4 along c, with a harmonic mean of 14.5."]}, "run_times": {"this_property": ["r²SCAN single point with band energies (7 atoms, 360 k-points, bands at 96 k-points): 18 s on 4 vCPUs (Intel Xeon).", "r²SCAN single point with band energies, 2 runs (7 atoms, 360 k-points): 7 s (bands at 275 k-points) and 17 s (bands at 320 k-points) on 16 vCPUs (Intel Xeon).", "BoltzTraP2, band interpolation and Boltzmann transport, 2 runs (7 atoms, 6 bands): 4 s (275 irreducible k-points) and 5 s (96 irreducible k-points) on 4 vCPUs (Intel Xeon).", "Together these used 8.2 vCPU-minutes."]}}